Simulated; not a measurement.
{"formula": "Ag2ZnGeSe4", "space_group": "I-4", "property": "point defect", "of": {"defect": "F on Se's site"}, "method": {"name": "HSE06 supercell at one k-point, with the atoms held where r²SCAN left them after a search in PBEsol, and corrected for its size", "program": "VASP 6.6.1, with our DFT code for the band gap and the permittivities, and pydefect 0.10.1 for the correction", "known_error": "Twenty donors' levels were 0.13 eV from measured ones on average, but the eight deeper than 0.1 eV were 0.3 off and the worst 1.2."}, "notes": ["Charges from +1 to −1 were calculated, in a supercell of 48 atoms whose images lie 11.0 Å apart. There, at one mean-value k-point, away from Γ, VASP relaxed ten defect structures with PBEsol, and then, with r²SCAN, the best at each charge that the defect held. A relaxation stops, often at its first step in the second functional, once it is predicted to gain under 4 meV more in the first or 8 meV in the second, and that gain is counted. One that runs out of steps may have up to 50 meV left. The size correction (after Kumagai and Oba) uses a static permittivity of 11.1 to 11.2 by axis.", "Only the nearest neighbours are listed, so longer bonds may be left out.", "The remaining notes are on the crystal's structure and ground state.", "r²SCAN puts Cu's and Ag's filled d levels too high, so such a compound's gap is typically 0.6 to 1.1 eV too narrow, and can close."], "values": {"host_band_gap_eV": 1.26, "stable_charges": [1, -1], "transition_levels": [{"charges": "+1/-1", "above_valence_band_eV": 1.13, "below_conduction_band_eV": 0.12}]}, "structure": {"cell": {"a": 6.005, "c": 11.012}, "sites": [["Ag", "2a", 0, 0, 0], ["Ag", "2c", 0, 0.5, 0.25], ["Zn", "2b", 0, 0, 0.5], ["Ge", "2d", 0, 0.5, 0.75], ["Se", "8g", 0.2171, 0.2576, 0.6261]], "relaxed_in": "r²SCAN", "starting_structure": "a guess, made by putting other elements into another crystal's structure, and relaxing or resizing it with learned potentials"}, "ground_state": {"method": "r²SCAN", "program": "our DFT code", "energy_above_hull_meV_per_atom": 0, "magnetic_order": "none"}, "notes_on_the_results": {"notes": ["VASP then ran HSE06 on three of the defect's structures and on the perfect cell, with the atoms held. Those are the states that were stable in r²SCAN or might become so, and the hybrid hasn't tested any other charge. The valence-band top is the perfect cell's highest level, moved by r²SCAN's step from its k-point to the true top, and the gap of 1.3 eV is HSE06's by our DFT code.", "As the Fermi level rises through the gap, the defect's charge goes from +1 to −1. (+1/−1) lies 1.13 eV above the valence-band top and 0.12 eV below the conduction-band bottom. It takes more than one electron at once (negative U), and there the charge 0 lies 0.11 eV higher by a hydrogen-like estimate.", "Counting from the valence-band top, the study from r²SCAN's energies, in the same gap, has (+1/−1) at 0.95 eV.", "At a charge of +1, it has 1 Ge at 1.77 Å, where Se had 1 Ge at 2.38 Å, 1 Zn at 2.45 Å and 2 Ag at 2.63 to 2.67 Å (of which 2 Ag are now 3.54 to 3.82 Å away and 1 Zn is now 3.35 Å away), and lies 0.8 Å off the site. At a charge of −1, it has 1 Zn at 1.92 Å and 2 Ag at 2.49 to 2.52 Å, where Se had 1 Ge at 2.38 Å, 1 Zn at 2.45 Å and 2 Ag at 2.63 to 2.67 Å (of which 1 Ge is now 2.86 Å away), and lies 0.9 Å off the site."]}, "run_times": {"this_property": ["Our DFT code, r²SCAN single point (8 atoms, 4×4×4 k-mesh): 9 s on 4 vCPUs (AMD EPYC).", "Our DFT code, HSE06 single point with band energies (8 atoms, 75 k-points, bands at 2 k-points): 84 s on 16 vCPUs (AMD EPYC).", "Our DFT code, r²SCAN single point with band energies (8 atoms, 5×5×5 k-mesh, bands at 4 k-points): 14 s on 4 vCPUs (AMD EPYC).", "Our DFT code, r²SCAN DFPT Γ-point phonons, permittivity and Born charges with their ground state (8 atoms, 200 k-points, further k-points of its own for the field's response): 1.9 min on 16 vCPUs (AMD EPYC).", "pydefect, finite-size charge corrections, 12 runs: 2 to 3 s each on 4 vCPUs, summing to 26 s.", "Its runs, timed or not, include those on the perfect crystal, and the semilocal search for the defect's structures."]}}